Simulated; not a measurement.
{"molecule": "SbMe2(NCO)", "what": "The cross section and rate for the ionisation of (isocyanato)dimethylantimony by electrons, with its polarisability, in the gas", "formula": "C3H6NOSb", "ligands": {"Me": "methyl", "NCO": "isocyanato"}, "about": "Each species is calculated as one molecule in vacuum, in its lowest form found. Molecules are chosen to fill series, and some have never been made.", "series": ["The ions of MMe2(NCO), in the gas", "The ions of Sb(NCO)X2, in the gas", "The ions of SbMe2X, in the gas", "The ions of SbMe₃₋ₙ(NCO)ₙ, in the gas"], "method": {"structure": "The lowest form found of the neutral, a singlet, from starts that the learned potential OrbMol-v2 proposed. It was relaxed in ωB97X-D3(BJ), in PySCF.", "cross_section": "The binary-encounter-Bethe (BEB) model of Kim and Rudd (Phys. Rev. A 50, 3954), a formula with no fitted constant, on the binding and kinetic energies of Hartree–Fock orbitals from PySCF 2.15.1. Those are in def2-TZVP. The level with the largest share (94%) of the orbital that ωB97X-D3(BJ)'s ion lacks is moved to ωB97M-V's vertical ionisation energy, as is any that lies above that, and the others keep Hartree–Fock's energies, which are often too deep. The rates depend strongly on those levels, so they're rougher than the peak. It's the total over all the ions that a collision gives, but leaves out excitation followed by autoionisation. Orbitals of like energies are listed together. Atoms beyond Ne have that basis uncontracted, and SBKJC core potentials, after Huo and Kim (Chem. Phys. Lett. 319, 576). Ionisation from those cores is left out.", "on_G₀W₀'s_levels": "The same sum, on ωB97X-D3(BJ)'s orbitals in that basis, with their binding energies from PySCF's G₀W₀ (density-fitted, by analytic continuation), and with no level moved. Each estimates a band of the photoelectron spectrum, without spin–orbit coupling, though beyond about 20 eV a real band often breaks up into satellites. Levels that DFT puts deeper than 40 eV only keep DFT's energies, and are marked so. A level's make-up is Löwdin's, in the free atoms' orbitals.", "dipole_and_polarisability": "ωB97M-V without its VV10 term, in PySCF, with all electrons in x2c-TZVPPall and diffuse functions. The polarisability is the electronic part alone, from the dipole in small static fields."}, "checks_against_measurements": ["On 13 measured peak cross sections of main-group molecules (etchants, CO2 and halides of Si, Ga, Ge and Sn), BEB on Hartree–Fock's levels is off by a mean of 1.54 Å² (20.6%), and it misses the limits that were set beforehand (20% in values, 50% in their differences, and 85% of those with the right sign). Its mean signed error is -9.8%, and its largest is 3.71 Å². Its differences between related molecules are 38% off, and 10 of the 11 that are clearly not zero have the right sign. On those 13, BEB on G₀W₀'s levels is off by 22.7%, and misses the limits too. On 7 more (alcohols, oxides of nitrogen and C2H2), which are too few to judge, the two are off by 12.5% and 20.6%, or 16.1% and 19.5% with a rough value for SiMe4.", "The rates, and the cross sections away from the peak, aren't checked.", "On 240 measured photoelectron bands up to 20 eV, of 50 small closed-shell molecules with no metal (matched in order), G₀W₀ is off by a mean of 0.24 eV (1.6%) and at most 1.0 eV, which passes the limit of 3% that was set beforehand. On 58 measured first bands of closed shells, many with heavy atoms, G₀W₀ is off by a mean of 0.15 eV (1.3%) and at most 0.5 eV, which passes the limit of 3% that was set beforehand. Radicals' aren't checked.", "On 16 measured polarisabilities (of hydrides, halides, three metallocenes and OsO4), ωB97M-V is off by a mean of 0.31 Å³ (3.6%), which passes the limit of 6% that was set beforehand, as do its trends. It had no case like this one, so this counts as unchecked."], "vertical_ionisation_energy_eV": {"ωB97M-V": 8.99, "PBE0-D3(BJ)": 8.85, "r²SCAN-D4": 8.75, "B2GP-PLYP-D3(BJ)": 8.95, "CCSD(T)": 9.04}, "Hartree–Fock_orbitals_[binding_eV,kinetic_eV,electrons]": [[9.3, 21.7, 2, "moved to the ionisation energy"], [11.1, 39.2, 2], [12.3, 44.5, 2], [12.5, 35.7, 2], [15.1, 33.2, 2], [15.4, 26.4, 4], [15.9, 25.0, 2], [16.4, 26.1, 2], [17.1, 45.8, 4], [19.2, 63.4, 2], [20.9, 38.7, 2], [25.5, 33.3, 2], [26.5, 29.2, 2], [33.4, 58.3, 2], [39.3, 74.8, 2], [307.0, 435.9, 6], [423.5, 601.9, 2], [560.2, 794.4, 2]], "BEB_cross_section_Å²": {"10 eV": 0.218, "12 eV": 0.733, "15 eV": 1.92, "20 eV": 4.76, "30 eV": 9.22, "50 eV": 13.0, "70 eV": 13.8, "100 eV": 13.5, "200 eV": 10.8, "500 eV": 6.33, "1000 eV": 3.85}, "its_peak": {"eV": 76, "Å²": 13.8}, "BEB_rate_coefficient_for_Maxwellian_electrons_m³_per_s": {"kT = 2 eV": {"value": 3.9e-16, "with_the_methods'_highest_and_lowest_ionisation_energies": [3.8e-16, 4.4e-16]}, "kT = 3 eV": {"value": 2.9e-15, "with_the_methods'_highest_and_lowest_ionisation_energies": [2.8e-15, 3.1e-15]}, "kT = 5 eV": {"value": 1.8e-14, "with_the_methods'_highest_and_lowest_ionisation_energies": [1.8e-14, 1.9e-14]}, "kT = 10 eV": {"value": 9.3e-14, "with_the_methods'_highest_and_lowest_ionisation_energies": [9.3e-14, 9.5e-14]}}, "on_G₀W₀'s_levels": {"G₀W₀_levels_[binding_eV,kinetic_eV,electrons,make-up]": [[9.2, 26.0, 2, "42% Sb 5p"], [10.4, 46.8, 2, "41% N 2p, 26% O 2p"], [11.4, 45.2, 2, "41% N 2p, 32% O 2p"], [11.7, 32.2, 2, "43% C 2p, 20% Sb 5p"], [13.9, 36.2, 2, "38% C 2p, 21% H 1s"], [14.4, 27.0, 4, "58% C 2p, 36% H 1s"], [15.0, 26.9, 4, "50% C 2p, 26% H 1s"], [15.4, 44.4, 2, "39% C 2p, 38% O 2p"], [15.4, 44.8, 2, "39% O 2p, 39% C 2p"], [16.9, 68.4, 2, "63% O 2p, 21% O 2s"], [18.6, 31.7, 2, "31% N 2p, 26% Sb 5s"], [22.5, 34.1, 2, "53% C 2s, 39% H 1s"], [23.2, 28.9, 2, "46% C 2s, 32% H 1s"], [28.2, 59.5, 2, "45% N 2s, 27% C 2p"], [33.3, 76.0, 2, "55% O 2s"], [280.7, 435.4, 6, "99% C 1s", "DFT's"], [392.2, 601.3, 2, "100% N 1s", "DFT's"], [523.6, 793.7, 2, "100% O 1s", "DFT's"]], "BEB_cross_section_Å²": {"10 eV": 0.149, "12 eV": 0.759, "15 eV": 2.18, "20 eV": 5.67, "30 eV": 10.6, "50 eV": 14.6, "70 eV": 15.5, "100 eV": 15.0, "200 eV": 11.9, "500 eV": 6.97, "1000 eV": 4.22}, "its_peak": {"eV": 74, "Å²": 15.5}, "BEB_rate_coefficient_for_Maxwellian_electrons_m³_per_s": {"kT = 2 eV": 4.1e-16, "kT = 3 eV": 3.2e-15, "kT = 5 eV": 2.1e-14, "kT = 10 eV": 1.1e-13}, "agreement": "Its first level, at 9.19 eV, is 2% above ωB97M-V's vertical ionisation energy without its spin–orbit shift. Its peak is 12% above that on Hartree–Fock's levels, and its rate at kT = 3 eV is 12% above theirs."}, "in_ωB97M-V": {"dipole_moment_D": 3.9, "mean_polarisability_Å³": 13.5}, "atoms_in_ωB97X-D3(BJ)_Å": "Sb 0.000 0.000 0.000; C 0.857 -0.018 1.951; H 0.282 -0.690 2.588; H 1.891 -0.365 1.890; H 0.846 0.987 2.375; C -0.085 -2.124 -0.163; H -0.542 -2.533 0.738; H 0.927 -2.520 -0.273; H -0.673 -2.410 -1.035; O -3.848 1.421 0.185; C -2.874 0.811 0.415; N -1.912 0.152 0.705", "run_times": ["ωB97X-D3(BJ) relaxations of a neutral species, with its vibrations, and its single points in four functionals and with spin–orbit coupling, and its ions at that structure, its Hartree–Fock orbitals and its dipole in small fields, in PySCF (12 atoms): 766 s on 8 vCPUs (Intel Xeon).", "ωB97X-D3(BJ) single points of a neutral and its cation, with the neutral's Hartree–Fock orbitals and G0W0 levels, in PySCF (12 atoms): 53 s on 4 vCPUs (Intel Xeon)."]}